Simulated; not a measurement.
{"formula": "Ta7W", "space_group": "R-3m", "property": "orbital make-up of the electronic states", "method": {"name": "r²SCAN, with Löwdin's projections of the states", "program": "our DFT code", "known_error": "In our tests on 61 crystals, our DFT code and VASP agreed within 0.05 eV on a centre and 1 point on a share nine times in ten, but another choice of orbitals often changes a share by 10 to 60% of itself, and typically moves a centre by 0.1 eV, or by 0.3 for an early metal's d and 0.7 for a metal's p."}, "notes": ["Our DFT code projects the states on free atoms' orbitals, made orthogonal by Löwdin's method, and our own script averages over energy, so counts and shares are approximate.", "A shell's centre is the mean energy of the middle 80% of its filled states, over all its element's atoms, and its marks are the means around their 10% and 90% points. Its count includes its share of the bonds, so a formally empty shell has one too.", "Energies are from the Fermi level, and states are counted down to −17 eV. A shell may have gaps between its marks, so its centre is a mean and needn't be a level. Weight in a distant band can pull a mark far out, and the centre too.", "Densities of states are of both spins, and are converged to about 5%, except beside narrow peaks and in dips. Those at the Fermi level are averaged over about 0.1 eV, so beside a steep edge they take in its tail.", "The rest of the states lies in shells that aren't named, such as most elements' outer s, or in no orbital, as between the atoms. Most metals' empty p shells aren't projected on, so their neighbours' counts and shares take in part of that weight.", "These states are calculated without spin–orbit coupling, which would split Ta 5d and W 5d."], "structure": {"cell": {"a": 9.286, "c": 11.396}, "sites": [["Ta", "6c", 0, 0, 0.1272], ["Ta", "18h", 0.1648, 0.8352, 0.4574], ["Ta", "18h", 0.1646, 0.8354, 0.7076], ["W", "6c", 0, 0, 0.3768]], "relaxed_in": "r²SCAN", "starting_structure": "a calculated one from the Alexandria database"}, "values": {"filled_shells": {"Ta 5d": {"electrons_per_atom": 4.0, "centre_eV": -1.78, "lower_mark_eV": -3.9, "upper_mark_eV": -0.3}, "W 5d": {"electrons_per_atom": 5.0, "centre_eV": -2.03, "lower_mark_eV": -3.9, "upper_mark_eV": -0.5}}, "states_at_the_fermi_level_per_eV_per_atom": 1.12, "mean_states_per_eV_per_atom_in_ranges_from_the_fermi_level": {"−1.5 to 0 eV": 1.41, "−0.3 to 0 eV": 1.38, "0 to 0.3 eV": 0.98, "0 to 1.5 eV": 0.54}, "shares_at_the_fermi_level_percent": {"Ta 5d": 77, "W 5d": 8, "the rest": 15}, "states_at_the_fermi_level_per_eV_per_atom_of_its_element": {"Ta 5d": 0.99, "W 5d": 0.7}}, "ground_state": {"method": "r²SCAN", "program": "our DFT code", "energy_above_hull_meV_per_atom": 17, "magnetic_order": "none"}, "notes_on_the_results": {"notes": ["Within 1.5 eV of the Fermi level the density of states, per eV and atom and averaged over about 0.1 eV, is highest (1.69) at −0.40 eV. It stays above half of that from −1.93 to +0.38 eV, which reaches beyond those 1.5 eV. Within 1.5 eV of the Fermi level it is lowest (0.26) at +1.35 eV."]}, "run_times": {"this_property": ["Our DFT code, r²SCAN single point with density of states (16 atoms, 6×6×6 k-mesh, 10×10×10 k-mesh for the density of states): 32 s on 16 vCPUs (AMD EPYC)."]}}